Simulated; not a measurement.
{"material": "amorphous SiO₂/largely crystalline HfO₂ with an oxide layer of 75% Nb and 25% Zr", "family": "dipole layers between amorphous silica and largely crystalline hafnia", "design": {"dopant": "Nb", "codopant": "Zr", "share": 25}, "added_cations_1e14_per_cm2": {"Nb": 5.44, "Zr": 1.81}, "method": "Learned potentials made this structure. NEP89 quenched the two films, and PET-MAD relaxed them, and then, with every mass set to 25 u, melted the middle of the stack at 5000 K, held it at 3200 K for 4.5 ps, cooled it to 1400 K in 9 ps and then to 100 K, and relaxed it. r²SCAN at 500 eV (PAW, Γ point, dipole correction) then relaxed it for up to 12 steps, towards 0.12 eV/Å. Atoms tagged 0 stayed where the potentials put them, and those tagged 2 moved as one body. The undoped stacks' and crystalline oxides' values were calculated beforehand in the DFT code, with the same PAW files. A threshold shift is the vacuum step of a blank, which is the same stack with a layer of HfO₂, less this stack's.", "check_against_measurements": "This method missed its check: for six elements, differences between mean shifts were 0.32 V off, where 0.25 was allowed and predicting no change gives 0.44. That supports a large change's direction, and not its size. The other quantities are unchecked. No measured shift was compared for Nb. No measured shift was compared for Zr.", "limits": "There is no silicon channel, gate metal or fixed charge, and the layer was put at the interface by hand. The potentials have no explicit long-range electrostatics. PET-MAD's energies favour large dipoles more than r²SCAN's do, so it probably exaggerates differences between layers. The slab's free faces can set its gap. The melt's height is fixed by an assumed volume for each oxide, which the added thickness mostly repeats.", "note": "This is one small glass. Its step scatters from glass to glass by 0.6 to 1.2 V, depending on the layer, so only the mean of many is a prediction. A state's shares are as the DFT code divides it among the atoms, and another division would give other shares.", "zero_of_the_shifts": "The blank only adds HfO₂ to HfO₂, which should shift nothing, yet its vacuum step lies 0.26 ± 0.05 V from that of the stack with no layer, for an unknown cause. So the zero of these shifts is unsure by about that much, and those from the blank were mostly more negative than the measured ones. This layer's mean shift is negative from the blank and positive from the stack with no layer, so the calculation doesn't show which way it moves a threshold.", "threshold_shift_of_all_cells_V": {"mean": -0.156, "standard_error": 0.06, "cells": 126, "mean_from_the_stack_with_no_layer": 0.112}, "r2SCAN": {"vacuum_step_hafnia_less_silica_eV": -0.928, "slab_gap_eV": 3.181, "highest_filled_state_shares": {"Si": 0.0, "O": 0.94, "Hf": 0.05, "Nb": 0.01, "Zr": 0.0}, "lowest_empty_state_shares": {"Si": 0.0, "O": 0.31, "Hf": 0.04, "Nb": 0.64, "Zr": 0.01}, "threshold_shift_V": -0.033, "largest_force_left_eV_per_angstrom": 1.205, "dopants": {"Nb": {"effective_coordination_number": 4.53, "oxygen_bond_angstrom": 1.915, "share_of_its_oxygens_on_Si": 0.12, "share_of_its_oxygens_on_Hf": 0.67}, "Zr": {"effective_coordination_number": 5.15, "oxygen_bond_angstrom": 2.066, "share_of_its_oxygens_on_Si": 0.11, "share_of_its_oxygens_on_Hf": 0.78}}, "Si_O_Si_bridges": 46, "oxygens_on_one_Si": 4, "O_O_bonds": 0}, "structure_from_the_learned_potentials": {"cell_angstrom": [10.5, 10.5, 30.0], "elements": "Si O Si O O Si Si O Si O O O O Si O Si O O O O Si O Si O O Si Si Si O O O O Si O O Si O O O Si O O O Si O Si O O O O O O O Si Si O O O O O O O Si Si Si O Si O O Si O O Hf Hf Hf Hf Hf O O O Hf Hf O Hf Hf O O O O O O Hf O O O O O O Hf Hf O Hf O O O O O O Hf O O O Hf O Hf O Hf Hf O O O O O Hf O Hf O O O O O Hf Hf O Hf Hf O O O O O O O O O Nb O O Zr O Nb O O O O O O O O O Nb O O O Nb Nb O O O Nb Zr", "tags": "111100101001000000000101111000010101001010100010101100110001111111110011222122222111221121121212111112121112121222121121221212121221122121112122111111111111111111111111111", "positions_angstrom": [[7.211, 4.78, 9.324], [5.131, 2.348, 12.117], [0.877, 1.731, 11.473], [2.423, 1.842, 12.02], [0.617, 8.298, 5.953], [5.634, 7.336, 8.634], [6.231, 3.562, 11.935], [6.863, 6.361, 9.083], [8.316, 8.264, 13.505], [8.092, 10.269, 8.029], [0.619, 5.64, 6.089], [4.889, 8.102, 9.902], [3.835, 1.949, 5.463], [0.667, 4.243, 6.919], [4.625, 6.351, 7.808], [8.202, 0.136, 6.435], [4.425, 3.103, 7.704], [7.179, 9.641, 5.623], [0.771, 4.534, 8.517], [8.822, 2.155, 8.663], [4.677, 1.736, 8.542], [6.106, 4.155, 10.371], [8.435, 2.931, 7.296], [2.516, 9.397, 9.72], [7.799, 3.017, 11.992], [2.79, 6.438, 11.771], [3.922, 1.482, 11.437], [1.352, 7.004, 6.549], [7.817, 1.752, 6.312], [5.42, 7.312, 5.461], [9.778, 3.491, 6.596], [10.318, 9.355, 10.485], [3.579, 0.453, 6.106], [10.348, 0.711, 12.249], [2.006, 3.444, 6.486], [3.748, 9.004, 10.68], [9.753, 10.49, 5.954], [1.272, 7.04, 8.182], [3.008, 8.028, 11.747], [5.799, 8.831, 6.028], [4.267, 10.364, 11.424], [2.869, 7.014, 6.0], [1.781, 2.4, 18.985], [7.788, 0.97, 9.078], [6.238, 1.427, 8.866], [0.658, 9.84, 6.451], [8.636, 4.589, 10.078], [2.009, 0.063, 5.896], [0.07, 6.434, 10.535], [0.725, 9.852, 8.06], [8.204, 0.536, 10.548], [8.314, 9.465, 12.426], [3.978, 0.544, 7.684], [3.627, 3.347, 6.308], [10.324, 6.336, 12.147], [1.055, 1.087, 9.983], [5.976, 8.555, 7.62], [4.214, 4.76, 5.71], [7.401, 4.099, 7.82], [1.408, 6.188, 12.786], [9.722, 7.528, 13.026], [3.866, 1.936, 9.896], [9.092, 3.845, 11.463], [1.12, 5.918, 9.366], [9.306, 10.244, 11.44], [3.964, 5.824, 12.627], [1.033, 10.018, 9.595], [9.456, 5.043, 12.506], [4.566, 9.791, 5.545], [4.319, 6.324, 6.205], [0.019, 3.094, 11.287], [2.469, 5.785, 10.311], [6.921, 4.261, 23.007], [9.509, 2.507, 24.106], [4.258, 9.51, 24.098], [2.8, 0.587, 19.092], [9.511, 9.507, 24.103], [8.362, 0.761, 24.531], [5.512, 6.008, 22.522], [2.791, 6.01, 22.718], [1.675, 4.26, 23.009], [2.591, 4.215, 19.253], [2.937, 0.039, 17.083], [10.496, 2.418, 20.31], [9.508, 6.006, 24.105], [5.552, 4.263, 24.482], [4.613, 8.035, 14.19], [1.499, 4.336, 20.934], [0.302, 7.762, 24.472], [4.261, 0.872, 20.565], [1.468, 0.647, 20.844], [1.675, 7.761, 23.002], [1.095, 9.6, 18.745], [8.361, 4.26, 24.533], [6.159, 6.264, 18.585], [0.302, 4.256, 24.479], [3.983, 7.799, 17.208], [10.229, 6.898, 15.74], [10.295, 5.762, 20.427], [10.47, 9.622, 20.47], [0.838, 2.371, 14.268], [6.924, 7.755, 23.003], [8.864, 4.4, 16.503], [2.788, 2.512, 22.722], [6.747, 0.776, 20.879], [0.395, 0.14, 16.035], [9.059, 6.074, 18.664], [0.264, 2.502, 22.523], [5.644, 2.442, 20.336], [8.042, 6.006, 22.712], [0.827, 5.098, 18.751], [5.509, 2.518, 22.522], [6.925, 0.76, 23.004], [2.788, 9.511, 22.71], [2.432, 7.818, 19.095], [5.551, 0.762, 24.47], [3.76, 9.375, 15.592], [0.263, 8.788, 16.698], [8.362, 7.753, 24.531], [9.431, 4.096, 20.736], [8.037, 2.512, 22.717], [3.112, 7.764, 24.529], [3.759, 9.213, 19.553], [4.259, 2.512, 24.108], [1.394, 7.697, 20.791], [1.672, 0.76, 23.004], [4.09, 4.452, 17.599], [3.111, 0.759, 24.529], [6.398, 7.714, 20.779], [0.26, 9.511, 22.518], [5.552, 7.761, 24.474], [1.854, 6.289, 14.934], [5.549, 9.721, 20.384], [3.111, 4.264, 24.539], [4.26, 6.011, 24.108], [5.362, 5.738, 20.455], [5.511, 9.506, 22.515], [4.227, 3.957, 20.401], [2.834, 0.101, 14.3], [6.636, 4.303, 20.915], [0.267, 6.006, 22.525], [6.797, 2.932, 18.688], [0.302, 0.755, 24.477], [8.034, 9.508, 22.721], [6.097, 4.675, 13.097], [4.868, 6.206, 17.044], [3.551, 6.195, 19.456], [1.257, 4.861, 16.171], [7.823, 7.664, 19.08], [5.585, 10.108, 15.949], [10.232, 5.562, 17.082], [3.295, 2.485, 15.704], [6.305, 3.057, 16.071], [1.091, 7.27, 17.76], [8.314, 8.889, 14.999], [7.052, 7.253, 13.295], [6.633, 9.343, 18.624], [9.428, 0.739, 20.355], [9.593, 2.662, 18.459], [9.243, 7.9, 20.48], [1.733, 1.267, 15.255], [8.937, 8.704, 17.641], [4.488, 1.836, 18.417], [6.192, 6.321, 15.779], [8.123, 2.838, 17.403], [4.696, 2.783, 16.817], [8.134, 1.121, 16.653], [1.949, 8.186, 15.415], [3.763, 5.81, 15.323], [5.43, 6.401, 13.89], [7.395, 9.834, 16.573]]}, "structure_after_r2SCAN": {"cell_angstrom": [10.5, 10.5, 30.0], "elements": "Si O Si O O Si Si O Si O O O O Si O Si O O O O Si O Si O O Si Si Si O O O O Si O O Si O O O Si O O O Si O Si O O O O O O O Si Si O O O O O O O Si Si Si O Si O O Si O O Hf Hf Hf Hf Hf O O O Hf Hf O Hf Hf O O O O O O Hf O O O O O O Hf Hf O Hf O O O O O O Hf O O O Hf O Hf O Hf Hf O O O O O Hf O Hf O O O O O Hf Hf O Hf Hf O O O O O O O O O Nb O O Zr O Nb O O O O O O O O O Nb O O O Nb Nb O O O Nb Zr", "tags": "111100101001000000000101111000010101001010100010101100110001111111110011222122222111221121121212111112121112121222121121221212121221122121112122111111111111111111111111111", "positions_angstrom": [[7.229, 4.781, 9.302], [5.216, 2.164, 12.022], [0.915, 1.646, 11.454], [2.456, 1.749, 12.026], [0.617, 8.298, 5.953], [5.634, 7.336, 8.634], [6.317, 3.338, 11.764], [6.863, 6.361, 9.083], [8.426, 8.01, 13.324], [8.092, 10.269, 8.029], [0.619, 5.64, 6.089], [4.914, 8.062, 9.901], [3.835, 1.949, 5.463], [0.667, 4.243, 6.919], [4.625, 6.351, 7.808], [8.202, 0.136, 6.435], [4.425, 3.103, 7.704], [7.179, 9.641, 5.623], [0.771, 4.534, 8.517], [8.822, 2.155, 8.663], [4.677, 1.736, 8.542], [6.129, 4.051, 10.28], [8.435, 2.931, 7.296], [2.45, 9.171, 9.777], [7.891, 2.869, 11.835], [2.873, 6.282, 11.762], [3.928, 1.38, 11.396], [1.352, 7.004, 6.549], [7.817, 1.752, 6.312], [5.42, 7.312, 5.461], [9.778, 3.491, 6.596], [10.278, 9.29, 10.467], [3.579, 0.453, 6.106], [10.334, 0.678, 12.212], [2.006, 3.444, 6.486], [3.749, 8.891, 10.688], [9.753, 10.49, 5.954], [1.272, 7.04, 8.182], [3.188, 7.851, 11.797], [5.799, 8.831, 6.028], [4.25, 10.277, 11.355], [2.869, 7.014, 6.0], [2.18, 1.541, 18.776], [7.788, 0.97, 9.078], [6.238, 1.427, 8.866], [0.658, 9.84, 6.451], [8.651, 4.607, 10.065], [2.009, 0.063, 5.896], [0.149, 6.349, 10.516], [0.725, 9.852, 8.06], [8.179, 0.469, 10.537], [8.354, 9.369, 12.441], [3.978, 0.544, 7.684], [3.627, 3.347, 6.308], [10.445, 6.191, 12.126], [1.137, 0.965, 9.995], [5.976, 8.555, 7.62], [4.214, 4.76, 5.71], [7.401, 4.099, 7.82], [1.5, 5.99, 12.694], [9.9, 7.454, 12.917], [3.843, 1.911, 9.884], [9.161, 3.775, 11.381], [1.19, 5.893, 9.344], [9.292, 10.188, 11.429], [3.86, 5.611, 12.833], [1.024, 9.904, 9.603], [9.559, 4.906, 12.485], [4.566, 9.791, 5.545], [4.319, 6.324, 6.205], [0.089, 3.022, 11.185], [2.578, 5.734, 10.251], [7.651, 3.388, 22.745], [10.238, 1.635, 23.844], [4.988, 8.637, 23.836], [3.395, -0.165, 18.998], [10.24, 8.634, 23.841], [9.091, -0.112, 24.269], [6.242, 5.136, 22.261], [3.52, 5.137, 22.456], [2.404, 3.388, 22.748], [3.395, 3.214, 18.947], [3.408, -0.546, 16.987], [11.078, 1.634, 20.106], [10.237, 5.133, 23.843], [6.282, 3.39, 24.22], [5.174, 7.724, 14.142], [2.238, 3.5, 20.633], [1.031, 6.89, 24.21], [4.941, 0.031, 20.369], [2.139, -0.228, 20.644], [2.404, 6.888, 22.74], [1.736, 8.736, 18.533], [9.09, 3.388, 24.272], [6.953, 5.436, 18.333], [1.031, 3.383, 24.218], [4.655, 7.154, 17.106], [10.94, 6.255, 15.5], [11.131, 4.942, 20.116], [11.124, 8.774, 20.244], [1.328, 1.794, 14.42], [7.653, 6.883, 22.742], [9.652, 3.627, 16.231], [3.517, 1.64, 22.46], [7.399, -0.065, 20.604], [0.941, -0.6, 15.882], [9.856, 5.308, 18.368], [0.993, 1.63, 22.262], [6.228, 1.62, 20.088], [8.772, 5.134, 22.45], [1.622, 4.186, 18.386], [6.238, 1.646, 22.26], [7.654, -0.112, 22.742], [3.517, 8.638, 22.448], [3.165, 6.979, 18.839], [6.28, -0.111, 24.209], [4.323, 8.894, 15.534], [0.931, 8.079, 16.6], [9.091, 6.88, 24.269], [10.155, 3.368, 20.527], [8.767, 1.639, 22.455], [3.841, 6.891, 24.267], [4.373, 8.439, 19.383], [4.988, 1.639, 23.846], [2.134, 6.774, 20.541], [2.402, -0.113, 22.742], [4.875, 3.692, 17.317], [3.841, -0.114, 24.267], [7.137, 6.866, 20.531], [0.99, 8.639, 22.256], [6.282, 6.888, 24.213], [2.535, 5.766, 14.648], [6.198, 8.874, 20.175], [3.84, 3.391, 24.277], [4.989, 5.138, 23.846], [6.114, 4.898, 20.198], [6.24, 8.633, 22.253], [4.89, 3.232, 20.299], [3.343, -0.446, 14.253], [7.356, 3.419, 20.59], [0.997, 5.133, 22.263], [7.191, 1.824, 18.24], [1.031, -0.117, 24.216], [8.764, 8.635, 22.46], [6.174, 4.416, 12.944], [5.495, 5.494, 16.933], [4.35, 5.372, 19.07], [2.0, 4.203, 15.731], [8.548, 6.828, 18.804], [6.026, 10.124, 16.16], [11.047, 4.803, 16.777], [4.026, 1.755, 15.586], [6.972, 2.508, 15.818], [1.768, 6.439, 17.552], [8.3, 8.372, 14.884], [7.335, 6.88, 12.952], [7.215, 8.505, 18.403], [10.098, -0.118, 20.118], [9.971, 1.952, 18.359], [9.954, 7.062, 20.223], [2.264, 0.666, 15.315], [9.529, 8.032, 17.397], [4.68, 1.445, 18.43], [6.819, 5.85, 15.602], [8.726, 2.146, 17.077], [5.498, 1.816, 16.605], [8.848, 0.446, 16.348], [2.645, 7.618, 15.332], [4.438, 5.309, 15.246], [5.866, 6.012, 13.888], [7.882, 9.278, 16.56]]}, "run_times": ["melt and quench of 2 cells with the learned potential PET-MAD, 64 runs (171 atoms): 4,089 to 6,558 s each on 4 vCPUs (AMD EPYC).", "r²SCAN relaxation, 128 runs (171 atoms): 105 to 1,025 s each on 16 vCPUs (AMD EPYC, Intel Xeon).", "HSE06 single point, 4 runs (171 atoms): 503 to 756 s each on 16 vCPUs (AMD EPYC)."]}